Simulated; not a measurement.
{"formula": "Sr4Se3S", "space_group": "R-3m", "property": "point defect", "of": {"defect": "N on Se's site", "site": ["Se", "6c", 0, 0, 0.2486]}, "method": {"name": "r²SCAN+rVV10 supercell at one k-point, searched from several starting structures in PBEsol, corrected for its size, and set against HSE06's band edges", "program": "VASP 6.6.1, with our DFT code for the band edges and the permittivity, and pydefect 0.10.1 for the correction", "known_error": "Twenty-four acceptors' levels were 0.26 eV from measured ones on average, and mostly too deep; formation energies were 0.5 eV off for Schottky and Frenkel pairs, nearly all in halides, and a like calculation of neutral oxygen vacancies was 0.8 eV off."}, "notes": ["Charges from +1 to −1 were calculated, in a supercell of 56 atoms whose images lie 11.6 Å apart. There, at one mean-value k-point, away from Γ, VASP relaxed eleven defect structures with PBEsol, and then, with r²SCAN+rVV10, the best at each charge that the defect held. A relaxation stops, often at its first step in the second functional, once it is predicted to gain under 4 meV more in the first or 8 meV in the second, and that gain is counted. One that runs out of steps may have up to 50 meV left. The size correction (after Kumagai and Oba) uses a static permittivity of 10.2. Of two sites it is on the one that is lowest at a charge of −1, by 0.02 eV in PBEsol. Its other charges were started only there, and on another site its levels may differ.", "Each charge's spin was chosen at a k-point that splits degenerate levels, and in PBEsol unless another came close there, so a higher one may be the true one. Only the nearest neighbours are listed, so longer bonds may be left out. HSE06 often makes so wide a gap too narrow, by a few tenths of an eV or, in the widest, by over 2 eV, so levels may lie further from one edge or both than is given, and one just inside the true gap may be missed. The edges' error also passes into the formation energies of charged states, and of those with a shallow or localised carrier.", "The remaining notes are on the crystal's structure and ground state.", "The gap in r²SCAN+rVV10 is typically 20 to 30% too narrow, by our tests."], "structure": {"cell": {"a": 4.373, "c": 42.869}, "sites": [["Sr", "6c", 0, 0, 0.127], ["Sr", "6c", 0, 0, 0.3757], ["Se", "3a", 0, 0, 0], ["Se", "6c", 0, 0, 0.2486], ["S", "3b", 0, 0, 0.5]], "relaxed_in": "r²SCAN+rVV10", "starting_structure": "a calculated one from the Materials Project"}, "values": {"host_band_gap_eV": 3.09, "stable_charges": [1, 0, -1], "transition_levels": [{"charges": "+1/0", "above_valence_band_eV": 0.49, "below_conduction_band_eV": 2.6}, {"charges": "0/-1", "above_valence_band_eV": 1.4, "below_conduction_band_eV": 1.69}], "formation_energy_with_fermi_level_at_valence_band_top_eV": {"+1": 1.16, "0": 1.65, "-1": 3.05}, "formation_energy_with_fermi_level_in_mid_gap_eV": 1.51, "growth_for_these_energies": {"favours_the_defect": "most", "chemical_potentials_from_elements_at_0_K_eV": {"N": -1.03, "Se": -4.21}, "in_equilibrium_with": ["N₂ gas at 1000 K and 1 bar", "solid SrSe from the Materials Project", "solid Sr₂N from the Materials Project"]}, "unpaired_electrons": {"+1": 2, "0": 1, "-1": 0}, "capture_of_a_carrier": {"charge_before": 0, "captures": "electron", "zero_phonon_line_eV": 1.69, "relaxation_energy_eV": 0.71, "mean_phonon_energy_meV": 18, "huang_rhys_factor": 38.8, "classical_barrier_to_nonradiative_capture_eV": 0.33, "emission_peak_if_radiative_eV": 0.97, "emission_width_at_300_K_eV": 0.46}}, "ground_state": {"method": "r²SCAN+rVV10", "program": "our DFT code", "energy_above_hull_meV_per_atom": 4, "magnetic_order": "none"}, "notes_on_the_results": {"notes": ["Aligned by the mean electrostatic potential, HSE06's valence-band top lies 0.33 eV below r²SCAN+rVV10's, and its conduction-band bottom 0.19 eV above r²SCAN+rVV10's, whose gap is 2.57 eV with the supercell's settings. Unless it is said below, a deep level stays put while those edges move, so its depth changes by that edge's shift.", "At a charge of −1, it has 6 Sr at 2.73 to 2.77 Å, where Se had 6 Sr at 3.11 Å. At a charge of 0, with one unpaired electron and 92% of the atoms' spin on one N, it has 6 Sr at 2.90 to 2.94 Å, where Se had 6 Sr at 3.11 Å. At a charge of +1, with two unpaired electrons and 92% of the atoms' spin on one N, it has 6 Sr at 3.09 to 3.18 Å, where Se had 6 Sr at 3.11 Å.", "These energies put the crystal 4 meV per atom above its competing phases of other formulas, which is within the functional's error, so it is taken as level with them, which narrows the chemical potentials' range or fixes them.", "At a charge of 0 the defect can capture an electron from the conduction-band bottom, which frees 1.69 eV. The atoms then move, by 4.1 amu^½ Å in mass-weighted distance, and give 0.71 eV to phonons, so the emission peaks at 0.97 eV. Of that relaxation, 0.21 eV is the correction for the cell's size, mostly for the ions' polarisation beyond it. The motion and its forces are only those within the cell. By the forces that set off that motion, the phonons' mean energy is 18 meV, and so the Huang–Rhys factor is 39. That makes the band 0.27 eV wide at half its height in the cold, and 0.46 eV at 300 K. The two states' parabolas cross 0.33 eV up, which is the classical barrier to capture without light. Any error in HSE06's gap passes into these energies. Stiff modes rule the phonons' mean energy, so the Huang–Rhys factor is a lower bound. In our tests in GaN, this method's emission peaks were 0.15 to 0.9 eV too low.", "N₂ is taken as no richer than at 1000 K and 1 bar, and all else is at 0 K. With the Fermi level less than 0.04 eV below the conduction-band bottom its energy is below zero, so it would form until it had pushed the Fermi level back."]}, "run_times": {"this_property": ["Our DFT code, r²SCAN single point, 2 runs (8 atoms): 5 s (49 k-points) and 12 s (196 k-points) on 4 vCPUs (AMD EPYC).", "Our DFT code, r²SCAN single point with band energies, 2 runs (8 atoms, 49 k-points): 9 s (bands at 9 k-points) and 11 s (bands at 41 k-points) on 4 vCPUs (AMD EPYC).", "Our DFT code, HSE06 single point with band energies (8 atoms, 49 k-points, bands at 1 k-point): 26 s on 16 vCPUs (AMD EPYC).", "Our DFT code, r²SCAN single point with band energies (8 atoms, 100 k-points, bands at 4 k-points): 16 s on 4 vCPUs (Intel Xeon).", "Our DFT code, r²SCAN DFPT Γ-point phonons, permittivity and Born charges with their ground state (8 atoms, 49 k-points, further k-points of its own for the field's response): 14 s on 16 vCPUs (AMD EPYC).", "pydefect, finite-size charge corrections, 12 runs: 2 to 3 s each on 4 vCPUs, summing to 29 s.", "Its runs, timed or not, include those on the perfect crystal, and any on an element, but not those behind its hull of competing phases."]}}